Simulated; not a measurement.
{"formula": "Pt2Sb", "space_group": "Aea2", "property": "relaxed structure and formation energy", "method": {"name": "r²SCAN", "program": "our DFT code", "known_error": "On compounds other than oxides and halides in our tests, it missed measured formation enthalpies by 0.06 eV per atom and volumes by 1.6% on average. Its competing phases and elements may have used any of our builds. Put on one zero, their energies agreed within 0.13 meV per atom in nine of ten, but about one magnetic run in fifty ended in another state."}, "notes": ["A learned potential took the relaxation's first steps, and DFT finished it. No distortion of lower symmetry was looked for, except any that an order of spins or orbitals brings, so the crystal may be unstable against one.", "The values with spin–orbit coupling rest on a further run, with no atom moved. All the others leave it out. In our tests on six compounds, our DFT code and VASP differed by 0.01 eV per atom on average in the coupling's effect on the formation energy.", "The hull is built from a list of measured and predicted phases of these elements, in the same method. Most of those were relaxed by a learned potential and then loosely by DFT, which in a few left the potential's cell as it was.", "In our tests the cohesive energies of 22 transition metals missed by 0.4 eV per atom on average, and a compound carries its elements' errors in proportion.", "The states at the Fermi level are averaged over about 0.1 eV.", "A label such as Pt1 counts that element's sites, in the structure's order.", "The formation energy is relative to fcc Pt and rhombohedral Sb."], "caution": "Some of these results are doubtful; see the notes after them.", "values": {"formation_energy_eV_per_atom": -0.332, "energy_above_hull_meV_per_atom": 5, "cohesive_energy_eV_per_atom": 4.97, "band_gap_eV": 0.0, "states_at_fermi_level_per_eV_per_atom": 0.47, "unenhanced_sommerfeld_coefficient_mJ_per_K2_per_mol_of_atoms": 1.12, "density_g_per_cm3": 15.02, "volume_Å3_per_atom": 18.86, "magnetic_order": "none", "formation_energy_with_spin_orbit_eV_per_atom": -0.291, "band_gap_with_spin_orbit_eV": 0.0, "states_at_fermi_level_with_spin_orbit_per_eV_per_atom": 0.47, "dimensions_of_bonding": 3, "is_polar": true, "nearest_neighbours_Å": {"Pt–Sb": 2.59}, "neighbours": {"Pt1": "3 Sb (1 at 2.61, 1 at 2.64 and 1 at 2.65 Å) and 4 Pt at 2.75 to 2.90 Å", "Pt2": "2 Sb at 2.59 and 2.72 Å and 7 Pt at 2.75 to 2.91 Å", "Sb": "5 Pt at 2.59 to 2.72 Å"}, "shortest_distances_of_other_pairs_Å": {"Sb–Sb": 3.49}, "lowest_mixture_of_other_formulas": [{"formula": "Pt5Sb2", "space_group": "Cmcm", "share_of_atoms": 0.583, "formation_energy_eV_per_atom": -0.302, "structure_is_by_analogy": true}, {"formula": "Pt3Sb2", "space_group": "R32", "share_of_atoms": 0.417, "formation_energy_eV_per_atom": -0.387, "structure_is_from": "our own calculations"}], "energy_above_that_mixture_meV_per_atom": 5}, "structure": {"cell": {"a": 6.198, "b": 12.727, "c": 5.738}, "sites": [["Pt", "8b", 0.0999, 0.1274, 0], ["Pt", "8b", 0.2106, 0.4564, 0.2084], ["Sb", "8b", 0.0072, 0.3281, 0.9344]], "relaxed_in": "r²SCAN", "before_relaxation": {"source": "a guess, made by putting other elements into another crystal's structure, and relaxing or resizing it with learned potentials", "space_group": "Aea2", "cell": {"a": 6.226, "b": 12.99, "c": 5.627}, "sites": [["Pt", "8b", 0.111, 0.1288, 0], ["Pt", "8b", 0.2145, 0.456, 0.2181], ["Sb", "8b", 0.0151, 0.3274, 0.9405]]}}, "notes_on_the_results": {"notes": ["Another structure of this formula, one built by analogy with a form of Pd₂Sb, in space group Cmc2_1, lies 98 meV per atom above the crystal.", "Not all of this formula's structures in our list were calculated, and another may lie nearer to the crystal in energy than the one that is 98 meV per atom higher.", "The relaxed crystal is itself among the listed phases, one built by analogy with a form of PtSnSb.", "No lower state came from starting with parallel spins."]}, "run_times": {"relaxation_and_ground_state": ["The learned potential PET-MAD, first guess at the structure, which DFT may not use (12 atoms): 18 s on 4 vCPUs (AMD EPYC).", "Our DFT code, r²SCAN single point, 5 runs (12 atoms): from 15 s (144 k-points, light settings) to 42 s (384 k-points) on 4 vCPUs (AMD EPYC), summing to 2.4 min.", "Our DFT code, r²SCAN relaxation (12 atoms, 162 k-points, 6 steps): 18 s on 16 vCPUs (AMD EPYC).", "Our DFT code, r²SCAN single point with band energies (12 atoms, 200 k-points, bands at 186 k-points): 23 s on 16 vCPUs (AMD EPYC).", "Our DFT code, r²SCAN single point with density of states (12 atoms, 90 k-points, 720-point k-mesh for the density of states): 15 s on 16 vCPUs (AMD EPYC).", "Our DFT code, r²SCAN+SOC single point with density of states (12 atoms, 90 k-points, 720-point k-mesh for the density of states): 55 s on 16 vCPUs (AMD EPYC).", "Together these used 41 vCPU-minutes."]}}